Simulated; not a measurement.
{"formula": "Sc3Hf4N8", "space_group": "C2/m", "property": "orbital make-up of the electronic states", "method": {"name": "r²SCAN, with Löwdin's projections of the states", "program": "our DFT code", "known_error": "In our tests on 61 crystals, our DFT code and VASP agreed within 0.05 eV on a centre and 1 point on a share nine times in ten, but another choice of orbitals often changes a share by 10 to 60% of itself, and typically moves a centre by 0.1 eV, or by 0.3 for an early metal's d and 0.7 for a metal's p."}, "notes": ["Our DFT code projects the states on free atoms' orbitals, made orthogonal by Löwdin's method, and our own script averages over energy, so counts and shares are approximate.", "A shell's centre is the mean energy of the middle 80% of its filled states, over all its element's atoms, and its marks are the means around their 10% and 90% points. Its count includes its share of the bonds, so a formally empty shell has one too.", "What a shell has below the lowest energy that is counted, as in the 2s bands of N, O and F, is left out, so its count can be short.", "Energies are from the Fermi level, and states are counted down to −12 eV. A shell may have gaps between its marks, so its centre is a mean and needn't be a level. Weight in a distant band can pull a mark far out, and the centre too.", "Densities of states are of both spins, and are converged to about 5%, except beside narrow peaks and in dips. Those at the Fermi level are averaged over about 0.1 eV, so beside a steep edge they take in its tail.", "The rest of the states lies in shells that aren't named, such as most elements' outer s, or in no orbital, as between the atoms. Most metals' empty p shells aren't projected on, so their neighbours' counts and shares take in part of that weight.", "The d shell of Sc is wide enough to take in part of the neighbours' states, so its weight in the filled states and at the Fermi level can be too high.", "These states are calculated without spin–orbit coupling, which would split Hf 5d."], "structure": {"cell": {"a": 8.934, "b": 8.999, "c": 6.357, "beta": 134.62}, "sites": [["Sc", "2a", 0, 0, 0], ["Sc", "4e", 0.25, 0.25, 0], ["Hf", "2b", 0, 0.5, 0], ["Hf", "2d", 0, 0.5, 0.5], ["Hf", "4f", 0.25, 0.25, 0.5], ["N", "4g", 0, 0.2516, 0], ["N", "4h", 0, 0.26, 0.5], ["N", "4i", 0.2604, 0, 0.5052], ["N", "4i", 0.2661, 0, 0.0247]], "relaxed_in": "r²SCAN", "starting_structure": "a calculated one from the Alexandria database"}, "values": {"filled_shells": {"Sc 3d": {"electrons_per_atom": 1.4, "centre_eV": -3.65, "lower_mark_eV": -5.6, "upper_mark_eV": -1.5}, "Hf 5d": {"electrons_per_atom": 2.1, "centre_eV": -4.24, "lower_mark_eV": -6.0, "upper_mark_eV": -1.9}, "N 2p": {"electrons_per_atom": 4.2, "centre_eV": -3.83, "lower_mark_eV": -5.6, "upper_mark_eV": -1.9}}, "states_at_the_fermi_level_per_eV_per_atom": 0.11, "mean_states_per_eV_per_atom_in_ranges_from_the_fermi_level": {"−1.5 to 0 eV": 0.13, "−0.3 to 0 eV": 0.097, "0 to 0.3 eV": 0.12, "0 to 1.5 eV": 0.16}, "shares_at_the_fermi_level_percent": {"Hf 5d": 46, "Sc 3d": 34, "N 2p": 18, "the rest": 2}, "states_at_the_fermi_level_per_eV_per_atom_of_its_element": {"Sc 3d": 0.18, "Hf 5d": 0.18, "N 2p": 0.037}}, "ground_state": {"method": "r²SCAN", "program": "our DFT code", "energy_above_hull_meV_per_atom": 79, "magnetic_order": "none"}, "notes_on_the_results": {"notes": ["Within 1.5 eV of the Fermi level the density of states, per eV and atom and averaged over about 0.1 eV, is highest (0.39) at −1.45 eV. Within 1.5 eV of the Fermi level it is lowest (0.035) at −0.90 eV."]}, "run_times": {"this_property": ["Our DFT code, r²SCAN single point with density of states (15 atoms, 392 k-points, 2,535-point k-mesh for the density of states): 84 s on 16 vCPUs (AMD EPYC)."]}}